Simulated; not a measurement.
{"formula": "SrTi2F10", "space_group": "C2/c", "property": "electric field gradients and quadrupole couplings", "method": {"name": "r²SCAN", "program": "dft", "known_error": "In our tests on 74 crystals, 83 quadrupole couplings of various elements lay typically 10% from the measured ones, and within 25% four times in five, though small ones can be far off."}, "notes": ["The gradients are for atoms at rest. Vzz is the tensor's principal value of largest size. A coupling is the size of eQVzz/h, for the isotope's tabulated quadrupole moment Q (Stone, IAEA, INDC(NDS)-0833, 2021). A site's number counts its element's sites in the structure's order.", "The remaining notes are on the crystal's structure and ground state.", "The gap of a halide in r²SCAN is typically 25 to 35% too narrow, by our tests."], "caution": "Some of these results are doubtful; see the notes after them.", "values": {"sites": {"Sr": {"Vzz_1e21_V_per_m2": -2.13, "asymmetry": 0.34, "isotope": "87Sr", "quadrupole_coupling_size_MHz": 15.7, "highest_NQR_line_MHz": 2.6}, "Ti": {"Vzz_1e21_V_per_m2": -2.61, "asymmetry": 0.95, "Vzz_axis": "at 51° to its shortest bond (to F)", "isotope": "49Ti", "quadrupole_coupling_size_MHz": 15.6, "highest_NQR_line_MHz": 3.01}, "F1": {"Vzz_1e21_V_per_m2": 10.7, "asymmetry": 0.05}, "F2": {"Vzz_1e21_V_per_m2": 9.25, "asymmetry": 0.04}, "F3": {"Vzz_1e21_V_per_m2": 6.49, "asymmetry": 0.28}, "F4": {"Vzz_1e21_V_per_m2": 6.28, "asymmetry": 0.86}, "F5": {"Vzz_1e21_V_per_m2": 7.59, "asymmetry": 0.36}, "F6": {"Vzz_1e21_V_per_m2": 8.33, "asymmetry": 0.52}}}, "structure": {"cell": {"a": 5.72, "b": 14.592, "c": 8.345, "beta": 106.57}, "sites": [["Sr", "4e", 0, 0.0758, 0.25], ["Ti", "8f", 0.1912, 0.3472, 0.0965], ["F", "4e", 0, 0.3029, 0.25], ["F", "4e", 0, 0.8039, 0.25], ["F", "8f", 0.1021, 0.3632, 0.5592], ["F", "8f", 0.1487, 0.2088, 0.0736], ["F", "8f", 0.1808, 0.057, 1.0025], ["F", "8f", 0.2281, 0.44, 0.2503]], "relaxed_in": "r²SCAN", "starting_structure": "a guess, made by putting other elements into a known structure and scaling its cell"}, "ground_state": {"method": "r²SCAN", "program": "dft", "energy_above_hull_meV_per_atom": 20, "magnetic_order": "none"}, "notes_on_the_results": {"notes": ["Where the asymmetry is near 1, Vzz's sign and axis say little."]}, "run_times": {"this_property": ["r²SCAN single point with electric field gradients (26 atoms, 144 k-points): 13 s on 16 vCPUs (AMD EPYC)."]}}